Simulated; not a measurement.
{"series": "Ions by the loss of NtBu from Ta(NtBu)(OH)ₙ, in the gas", "what_changes": "the number of OH ligands, n", "about": "These values are gathered from the members' own records, and the series may have further members that aren't given here. A pair of members is compared in the methods that have both. The methods disagree on it if two put it in opposite orders, each by more than any stated margin, and it's otherwise too close to tell if one is within that margin. Signs are counted likewise. A percentage is null where the mean size is within the margin. Agreement between methods doesn't show that they're right.", "quantities": [{"quantity": "the threshold at 0 K of dissociative attachment, with the electron on what is lost, in eV", "methods_and_checks": ["A threshold is the least energy that an electron has to bring for the parts at rest, with no barrier or resonance calculated, and a negative one means that the step gives out energy. Single points in PySCF, in a triple-zeta basis with diffuse functions (quadruple zeta for CCSD(T)), on ωB97X-D3(BJ) structures, with a shared spin–orbit shift and, unless the value is vertical, zero-point energy. A member may never have been made. Each ion has the lowest form that any start reached. Other isomers weren't searched for, and may lie lower. Thresholds of attachment aren't checked against measurements."], "members": [{"member": "e⁻ + Ta(NtBu) → Ta + NtBu⁻", "note": "ωB97M-V is 0.36 eV from CCSD(T) for this value, so the main value is unsure. One determinant may give only part of the spin–orbit lowering of the free Ta, so thresholds that produce it may be too high.", "ωB97M-V": 5.23, "PBE0-D3(BJ)": 5.48, "r²SCAN-D4": 5.43, "B2GP-PLYP-D3(BJ)": 5.8, "CCSD(T)": 5.59}, {"member": "e⁻ + Ta(NtBu)(OH) → Ta(OH) + NtBu⁻", "note": "In ωB97M-V, Ta(NtBu)(OH) is a mixture of spins (⟨S²⟩ is 0.19, against 0.00 for a pure singlet), and no energy is corrected for that. In the reference determinant of CCSD(T), Ta(OH) is a mixture of spins (⟨S²⟩ is 2.20, against 2.00 for a pure triplet), which makes CCSD(T) and B2GP-PLYP-D3(BJ) less sure.", "ωB97M-V": 5.68, "PBE0-D3(BJ)": 5.88, "r²SCAN-D4": 5.94, "B2GP-PLYP-D3(BJ)": 6.18, "CCSD(T)": 5.92}, {"member": "e⁻ + Ta(NtBu)(OH)2 → Ta(OH)2 + NtBu⁻", "note": "The methods disagree on the spin of Ta(OH)2: the quartet is lower in PBE0-D3(BJ), by up to 0.06 eV. The relaxed Ta(OH)2 is taken as the doublet in every method. In the reference determinant of B2GP-PLYP-D3(BJ), Ta(OH)2 is a mixture of spins (⟨S²⟩ is 1.27, against 0.75 for a pure doublet), which makes B2GP-PLYP-D3(BJ) less sure.", "ωB97M-V": 5.28, "PBE0-D3(BJ)": 5.53, "r²SCAN-D4": 5.44, "B2GP-PLYP-D3(BJ)": 5.77}, {"member": "e⁻ + Ta(NtBu)(OH)3 → Ta(OH)3 + NtBu⁻", "ωB97M-V": 5.47, "PBE0-D3(BJ)": 5.68, "r²SCAN-D4": 5.67, "B2GP-PLYP-D3(BJ)": 5.89}], "agreement": {"margin": 0.05, "all methods": {"on_each_member's_sign": {"agree": 4, "disagree": 0}, "on_each_pair's_order": {"agree": 5, "disagree": 0, "too_close_to_tell": 1}}, "PBE0-D3(BJ) against ωB97M-V": {"on_each_member's_sign": {"agree": 4, "disagree": 0}, "on_each_pair's_order": {"agree": 5, "disagree": 0, "too_close_to_tell": 1}, "mean_difference": 0.228, "mean_absolute_difference_as_percent_of_the_mean_size": 4.2, "mean_absolute_difference_in_changes_between_members_as_percent_of_their_mean_size": 12.3}, "r²SCAN-D4 against ωB97M-V": {"on_each_member's_sign": {"agree": 4, "disagree": 0}, "on_each_pair's_order": {"agree": 5, "disagree": 0, "too_close_to_tell": 1}, "mean_difference": 0.205, "mean_absolute_difference_as_percent_of_the_mean_size": 3.8, "mean_absolute_difference_in_changes_between_members_as_percent_of_their_mean_size": 19.5}, "B2GP-PLYP-D3(BJ) against ωB97M-V": {"on_each_member's_sign": {"agree": 4, "disagree": 0}, "on_each_pair's_order": {"agree": 5, "disagree": 0, "too_close_to_tell": 1}, "mean_difference": 0.495, "mean_absolute_difference_as_percent_of_the_mean_size": 9.1, "mean_absolute_difference_in_changes_between_members_as_percent_of_their_mean_size": 29.9}, "CCSD(T) against ωB97M-V": {"on_each_member's_sign": {"agree": 2, "disagree": 0}, "on_each_pair's_order": {"agree": 1, "disagree": 0}, "mean_difference": 0.3, "mean_absolute_difference_as_percent_of_the_mean_size": 5.5, "mean_absolute_difference_in_changes_between_members_as_percent_of_their_mean_size": 26.7}}}, {"quantity": "the threshold at 0 K of dissociative ionisation, in eV", "methods_and_checks": ["A threshold is the least energy that an electron has to bring for the parts at rest, with no barrier or resonance calculated, and a negative one means that the step gives out energy. Single points in PySCF, in a triple-zeta basis with diffuse functions (quadruple zeta for CCSD(T)), on ωB97X-D3(BJ) structures, with a shared spin–orbit shift and, unless the value is vertical, zero-point energy. A member may never have been made. Each ion has the lowest form that any start reached. Other isomers weren't searched for, and may lie lower. The check that follows covers only the members that are marked as within it. On 16 measured thresholds of dissociative ionisation (of halomethanes, three hydrides and three carbonyls), ωB97M-V is off by a mean of 0.25 eV (2.1%), which passes the limit of 3% that was set beforehand, as do its trends."], "members": [{"member": "e⁻ + Ta(NtBu) → Ta⁺ + NtBu + 2 e⁻", "note": "CCSD(T) is unsure, since its triples move it by 0.77 eV for this value. One determinant may give only part of the spin–orbit lowering of the free Ta⁺, so thresholds that produce it may be too high.", "ωB97M-V": 13.22, "PBE0-D3(BJ)": 13.08, "r²SCAN-D4": 12.97, "B2GP-PLYP-D3(BJ)": 13.65, "CCSD(T)": 13.55}, {"member": "e⁻ + Ta(NtBu)(OH) → Ta(OH)⁺ + NtBu + 2 e⁻", "note": "CCSD(T) is unsure, since its triples move it by 0.63 eV for this value. In ωB97M-V, Ta(NtBu)(OH) is a mixture of spins (⟨S²⟩ is 0.19, against 0.00 for a pure singlet), and no energy is corrected for that. Its own record has more doubts.", "ωB97M-V": 12.91, "PBE0-D3(BJ)": 12.74, "r²SCAN-D4": 12.77, "B2GP-PLYP-D3(BJ)": 13.2, "CCSD(T)": 13.2}, {"member": "e⁻ + Ta(NtBu)(OH)2 → Ta(OH)2⁺ + NtBu + 2 e⁻", "note": "The singlet of Ta(OH)2⁺ lies too close to its triplet to be sure of its spin.", "ωB97M-V": 12.65, "PBE0-D3(BJ)": 12.59, "r²SCAN-D4": 12.6, "B2GP-PLYP-D3(BJ)": 12.94}, {"member": "e⁻ + Ta(NtBu)(OH)3 → Ta(OH)3⁺ + NtBu + 2 e⁻", "ωB97M-V": 12.08, "PBE0-D3(BJ)": 12.05, "r²SCAN-D4": 12.03, "B2GP-PLYP-D3(BJ)": 12.38}], "agreement": {"margin": 0.05, "all methods": {"on_each_member's_sign": {"agree": 4, "disagree": 0}, "on_each_pair's_order": {"agree": 6, "disagree": 0}}, "PBE0-D3(BJ) against ωB97M-V": {"on_each_member's_sign": {"agree": 4, "disagree": 0}, "on_each_pair's_order": {"agree": 6, "disagree": 0}, "mean_difference": -0.1, "mean_absolute_difference_as_percent_of_the_mean_size": 0.8, "mean_absolute_difference_in_changes_between_members_as_percent_of_their_mean_size": 13.6}, "r²SCAN-D4 against ωB97M-V": {"on_each_member's_sign": {"agree": 4, "disagree": 0}, "on_each_pair's_order": {"agree": 6, "disagree": 0}, "mean_difference": -0.123, "mean_absolute_difference_as_percent_of_the_mean_size": 1.0, "mean_absolute_difference_in_changes_between_members_as_percent_of_their_mean_size": 18.7}, "B2GP-PLYP-D3(BJ) against ωB97M-V": {"on_each_member's_sign": {"agree": 4, "disagree": 0}, "on_each_pair's_order": {"agree": 6, "disagree": 0}, "mean_difference": 0.327, "mean_absolute_difference_as_percent_of_the_mean_size": 2.6, "mean_absolute_difference_in_changes_between_members_as_percent_of_their_mean_size": 11.7}, "CCSD(T) against ωB97M-V": {"on_each_member's_sign": {"agree": 2, "disagree": 0}, "on_each_pair's_order": {"agree": 1, "disagree": 0}, "mean_difference": 0.31, "mean_absolute_difference_as_percent_of_the_mean_size": 2.4, "mean_absolute_difference_in_changes_between_members_as_percent_of_their_mean_size": 12.9}}}, {"quantity": "the threshold at 0 K of dissociative attachment, with the electron on what remains, in eV", "methods_and_checks": ["A threshold is the least energy that an electron has to bring for the parts at rest, with no barrier or resonance calculated, and a negative one means that the step gives out energy. Single points in PySCF, in a triple-zeta basis with diffuse functions (quadruple zeta for CCSD(T)), on ωB97X-D3(BJ) structures, with a shared spin–orbit shift and, unless the value is vertical, zero-point energy. A member may never have been made. Each ion has the lowest form that any start reached. Other isomers weren't searched for, and may lie lower. Thresholds of attachment aren't checked against measurements."], "members": [{"member": "e⁻ + Ta(NtBu) → Ta⁻ + NtBu", "note": "One determinant may give only part of the spin–orbit lowering of the free Ta⁻, so thresholds that produce it may be too high.", "ωB97M-V": 5.73, "PBE0-D3(BJ)": 5.54, "r²SCAN-D4": 5.49, "B2GP-PLYP-D3(BJ)": 6.25, "CCSD(T)": 5.94}, {"member": "e⁻ + Ta(NtBu)(OH) → Ta(OH)⁻ + NtBu", "note": "In ωB97M-V, Ta(NtBu)(OH) is a mixture of spins (⟨S²⟩ is 0.19, against 0.00 for a pure singlet), and no energy is corrected for that.", "ωB97M-V": 5.52, "PBE0-D3(BJ)": 5.49, "r²SCAN-D4": 5.53, "B2GP-PLYP-D3(BJ)": 5.98, "CCSD(T)": 5.76}, {"member": "e⁻ + Ta(NtBu)(OH)2 → Ta(OH)2⁻ + NtBu", "note": "In the reference determinant of B2GP-PLYP-D3(BJ), Ta(OH)2⁻ is a mixture of spins (⟨S²⟩ is 2.22, against 2.00 for a pure triplet), which makes B2GP-PLYP-D3(BJ) less sure.", "ωB97M-V": 5.19, "PBE0-D3(BJ)": 5.3, "r²SCAN-D4": 5.45, "B2GP-PLYP-D3(BJ)": 5.62}, {"member": "e⁻ + Ta(NtBu)(OH)3 → Ta(OH)3⁻ + NtBu", "note": "In the reference determinant of B2GP-PLYP-D3(BJ), Ta(OH)3⁻ is a mixture of spins (⟨S²⟩ is 0.93, against 0.75 for a pure doublet), which makes B2GP-PLYP-D3(BJ) less sure.", "ωB97M-V": 5.85, "PBE0-D3(BJ)": 5.85, "r²SCAN-D4": 5.89, "B2GP-PLYP-D3(BJ)": 6.23}], "agreement": {"margin": 0.05, "all methods": {"on_each_member's_sign": {"agree": 4, "disagree": 0}, "on_each_pair's_order": {"agree": 3, "disagree": 0, "too_close_to_tell": 3}}, "PBE0-D3(BJ) against ωB97M-V": {"on_each_member's_sign": {"agree": 4, "disagree": 0}, "on_each_pair's_order": {"agree": 5, "disagree": 0, "too_close_to_tell": 1}, "mean_difference": -0.0275, "mean_absolute_difference_as_percent_of_the_mean_size": 1.5, "mean_absolute_difference_in_changes_between_members_as_percent_of_their_mean_size": 42.5}, "r²SCAN-D4 against ωB97M-V": {"on_each_member's_sign": {"agree": 4, "disagree": 0}, "on_each_pair's_order": {"agree": 4, "disagree": 0, "too_close_to_tell": 2}, "mean_difference": 0.0175, "mean_absolute_difference_as_percent_of_the_mean_size": 2.5, "mean_absolute_difference_in_changes_between_members_as_percent_of_their_mean_size": 69.9}, "B2GP-PLYP-D3(BJ) against ωB97M-V": {"on_each_member's_sign": {"agree": 4, "disagree": 0}, "on_each_pair's_order": {"agree": 5, "disagree": 0, "too_close_to_tell": 1}, "mean_difference": 0.448, "mean_absolute_difference_as_percent_of_the_mean_size": 8.0, "mean_absolute_difference_in_changes_between_members_as_percent_of_their_mean_size": 20.5}, "CCSD(T) against ωB97M-V": {"on_each_member's_sign": {"agree": 2, "disagree": 0}, "on_each_pair's_order": {"agree": 1, "disagree": 0}, "mean_difference": 0.225, "mean_absolute_difference_as_percent_of_the_mean_size": 4.0, "mean_absolute_difference_in_changes_between_members_as_percent_of_their_mean_size": 14.3}}}]}